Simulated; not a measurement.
{"formula": "BaGeSi3O9", "space_group": "P-6c2", "property": "infrared spectrum", "method": {"name": "r²SCAN, from the harmonic vibrations at Γ and the Born charges", "program": "dft", "known_error": "In our tests of r²SCAN on 200 measured infrared and Raman lines of 41 crystals, half of the frequencies were within 1.6% and nine in ten within 7%, soft ones worst, but no intensity was compared with a measurement."}, "notes": ["By symmetry, the optical modes are 7A1′ + 12E″, seen in Raman spectra alone; 6A2″, seen in infrared spectra alone; 15E′, seen in both Raman and infrared spectra; and 5A1″ + 9A2′, seen in neither.", "Only a few kinds of bond are examined in naming a mode's motion, so it may also stretch others.", "The lines are at their harmonic, transverse frequencies. Stability away from Γ wasn't calculated. Intensities are areas, averaged over directions and for a mole of the formula as it's written. A relative one has the largest as 100, and is null where symmetry forbids the line. Brackets give the direction of the field that is absorbed. Only the main shares of the kinetic energy are given.", "The remaining notes are on the crystal's structure and ground state.", "The gap in r²SCAN is typically 20 to 30% too narrow, by our tests."], "structure": {"cell": {"a": 6.599, "c": 9.572}, "sites": [["Ba", "2a", 0, 0, 0], ["Ge", "2c", "1/3", "2/3", 0], ["Si", "6k", 0.4529, 0.039, 0.25], ["O", "6k", 0.4075, 0.2635, 0.25], ["O", "12l", 0.1013, 0.4281, 0.1097]], "relaxed_in": "r²SCAN", "starting_structure": "a calculated one from the Materials Cloud three-dimensional crystals database, as copied in the data set Massive Atomic Diversity"}, "values": {"infrared_active_lines": 21, "strongest_line_cm-1": 979, "its_intensity_km_per_mol": 2648, "total_intensity_km_per_mol": 10587, "highest_polar_longitudinal_frequency_cm-1": 1118, "lines": [{"frequency_cm-1": 70, "symmetry": "A2″ (∥ c)", "relative_intensity": 2, "raman_active": false, "kinetic_energy": "Ba 68%"}, {"frequency_cm-1": 78, "symmetry": "A2′", "relative_intensity": null, "raman_active": false, "kinetic_energy": "Ba 94%"}, {"frequency_cm-1": 81, "symmetry": "E″", "relative_intensity": null, "raman_active": true, "kinetic_energy": "Ba 91%"}, {"frequency_cm-1": 109, "symmetry": "E″", "relative_intensity": null, "raman_active": true, "kinetic_energy": "O 87%", "motion": "turns Si₃O₉ groups"}, {"frequency_cm-1": 117, "symmetry": "E′ (⊥ c)", "relative_intensity": 8, "raman_active": true, "kinetic_energy": "Ba 68%, O 17%"}, {"frequency_cm-1": 161, "symmetry": "A2″ (∥ c)", "relative_intensity": 0, "raman_active": false, "kinetic_energy": "O 96%", "motion": "bends Si₃O₉ groups"}, {"frequency_cm-1": 164, "symmetry": "E′ (⊥ c)", "relative_intensity": 0, "raman_active": true, "kinetic_energy": "O 61%, Si 38%", "motion": "shifts Si₃O₉ groups"}, {"frequency_cm-1": 170, "symmetry": "E″", "relative_intensity": null, "raman_active": true, "kinetic_energy": "O 62%, Ge 32%"}, {"frequency_cm-1": 208, "symmetry": "A1″", "relative_intensity": null, "raman_active": false, "kinetic_energy": "O 81%, Si 19%", "motion": "bends Si₃O₉ groups"}, {"frequency_cm-1": 211, "symmetry": "A2′", "relative_intensity": null, "raman_active": false, "kinetic_energy": "O 64%, Si 21%", "motion": "turns Si₃O₉ groups"}, {"frequency_cm-1": 218, "symmetry": "E″", "relative_intensity": null, "raman_active": true, "kinetic_energy": "O 74%", "motion": "bends Si₃O₉ groups"}, {"frequency_cm-1": 234, "symmetry": "E″", "relative_intensity": null, "raman_active": true, "kinetic_energy": "O 80%", "motion": "bends Si₃O₉ groups"}, {"frequency_cm-1": 252, "symmetry": "E′ (⊥ c)", "relative_intensity": 2, "raman_active": true, "kinetic_energy": "O 51%, Ge 31%, Si 18%", "motion": "bends Si₃O₉ groups"}, {"frequency_cm-1": 257, "symmetry": "E″", "relative_intensity": null, "raman_active": true, "kinetic_energy": "O 77%, Si 17%"}, {"frequency_cm-1": 281, "symmetry": "A1′", "relative_intensity": null, "raman_active": true, "kinetic_energy": "Si 52%, O 48%", "motion": "turns Si₃O₉ groups"}, {"frequency_cm-1": 294, "symmetry": "E′ (⊥ c)", "relative_intensity": 1, "raman_active": true, "kinetic_energy": "O 86%", "motion": "bends Si₃O₉ groups"}, {"frequency_cm-1": 305, "symmetry": "A2′", "relative_intensity": null, "raman_active": false, "kinetic_energy": "Ge 76%"}, {"frequency_cm-1": 307, "symmetry": "A2″ (∥ c)", "relative_intensity": 28, "raman_active": false, "kinetic_energy": "Ge 58%, O 41%"}, {"frequency_cm-1": 309, "symmetry": "A1″", "relative_intensity": null, "raman_active": false, "kinetic_energy": "O 85%"}, {"frequency_cm-1": 332, "symmetry": "A2′", "relative_intensity": null, "raman_active": false, "kinetic_energy": "O 61%, Si 37%", "motion": "bends Si₃O₉ groups"}, {"frequency_cm-1": 361, "symmetry": "A1′", "relative_intensity": null, "raman_active": true, "kinetic_energy": "O 81%, Si 19%", "motion": "bends Si₃O₉ groups"}, {"frequency_cm-1": 364, "symmetry": "E′ (⊥ c)", "relative_intensity": 8, "raman_active": true, "kinetic_energy": "O 48%, Ge 28%, Si 24%", "motion": "bends Si₃O₉ groups"}, {"frequency_cm-1": 400, "symmetry": "E′ (⊥ c)", "relative_intensity": 11, "raman_active": true, "kinetic_energy": "O 79%, Si 21%", "motion": "bends Si₃O₉ groups"}, {"frequency_cm-1": 406, "symmetry": "E″", "relative_intensity": null, "raman_active": true, "kinetic_energy": "O 77%", "motion": "bends Si₃O₉ groups"}, {"frequency_cm-1": 411, "symmetry": "E′ (⊥ c)", "relative_intensity": 19, "raman_active": true, "kinetic_energy": "O 75%, Si 21%", "motion": "bends Si₃O₉ groups"}, {"frequency_cm-1": 415, "symmetry": "A2″ (∥ c)", "relative_intensity": 0, "raman_active": false, "kinetic_energy": "O 95%", "motion": "bends Si₃O₉ groups"}, {"frequency_cm-1": 429, "symmetry": "E″", "relative_intensity": null, "raman_active": true, "kinetic_energy": "O 87%", "motion": "bends Si₃O₉ groups"}, {"frequency_cm-1": 443, "symmetry": "A1″", "relative_intensity": null, "raman_active": false, "kinetic_energy": "O 96%", "motion": "bends Si₃O₉ groups"}, {"frequency_cm-1": 450, "symmetry": "E′ (⊥ c)", "relative_intensity": 32, "raman_active": true, "kinetic_energy": "O 81%, Si 18%", "motion": "bends Si₃O₉ groups"}, {"frequency_cm-1": 483, "symmetry": "E′ (⊥ c)", "relative_intensity": 3, "raman_active": true, "kinetic_energy": "O 74%", "motion": "bends Si₃O₉ groups"}, {"frequency_cm-1": 509, "symmetry": "E″", "relative_intensity": null, "raman_active": true, "kinetic_energy": "O 73%, Si 27%", "motion": "bends Si₃O₉ groups"}, {"frequency_cm-1": 536, "symmetry": "A2′", "relative_intensity": null, "raman_active": false, "kinetic_energy": "O 84%, Si 16%", "motion": "bends Si₃O₉ groups"}, {"frequency_cm-1": 550, "symmetry": "A1′", "relative_intensity": null, "raman_active": true, "kinetic_energy": "O 87%", "motion": "bends Si₃O₉ groups"}, {"frequency_cm-1": 551, "symmetry": "E″", "relative_intensity": null, "raman_active": true, "kinetic_energy": "O 55%, Si 29%, Ge 16%", "motion": "bends Si₃O₉ groups"}, {"frequency_cm-1": 566, "symmetry": "A2′", "relative_intensity": null, "raman_active": false, "kinetic_energy": "O 93%", "motion": "bends Si₃O₉ groups"}, {"frequency_cm-1": 569, "symmetry": "A1′", "relative_intensity": null, "raman_active": true, "kinetic_energy": "O 92%", "motion": "bends Si₃O₉ groups"}, {"frequency_cm-1": 576, "symmetry": "A2″ (∥ c)", "relative_intensity": 2, "raman_active": false, "kinetic_energy": "O 62%, Si 26%", "motion": "bends Si₃O₉ groups"}, {"frequency_cm-1": 601, "symmetry": "A1″", "relative_intensity": null, "raman_active": false, "kinetic_energy": "O 73%, Si 27%", "motion": "bends Si₃O₉ groups"}, {"frequency_cm-1": 638, "symmetry": "A1′", "relative_intensity": null, "raman_active": true, "kinetic_energy": "Si 63%, O 37%", "motion": "stretches Si–O symmetrically"}, {"frequency_cm-1": 644, "symmetry": "A2′", "relative_intensity": null, "raman_active": false, "kinetic_energy": "Si 57%, O 35%", "motion": "stretches Si–O symmetrically"}, {"frequency_cm-1": 747, "symmetry": "E′ (⊥ c)", "relative_intensity": 20, "raman_active": true, "kinetic_energy": "Si 59%, O 41%", "motion": "stretches Si–O"}, {"frequency_cm-1": 754, "symmetry": "E′ (⊥ c)", "relative_intensity": 34, "raman_active": true, "kinetic_energy": "Si 61%, O 38%", "motion": "stretches Si–O"}, {"frequency_cm-1": 924, "symmetry": "E′ (⊥ c)", "relative_intensity": 38, "raman_active": true, "kinetic_energy": "O 70%, Si 30%", "motion": "stretches Si–O"}, {"frequency_cm-1": 958, "symmetry": "E″", "relative_intensity": null, "raman_active": true, "kinetic_energy": "O 60%, Si 40%", "motion": "stretches Si–O antisymmetrically"}, {"frequency_cm-1": 960, "symmetry": "A2′", "relative_intensity": null, "raman_active": false, "kinetic_energy": "O 77%, Si 23%", "motion": "stretches Si–O antisymmetrically"}, {"frequency_cm-1": 966, "symmetry": "A1′", "relative_intensity": null, "raman_active": true, "kinetic_energy": "O 79%, Si 21%", "motion": "stretches Si–O antisymmetrically"}, {"frequency_cm-1": 970, "symmetry": "E′ (⊥ c)", "relative_intensity": 45, "raman_active": true, "kinetic_energy": "O 75%, Si 25%", "motion": "stretches Si–O"}, {"frequency_cm-1": 979, "symmetry": "A2″ (∥ c)", "relative_intensity": 100, "raman_active": false, "kinetic_energy": "O 58%, Si 42%", "motion": "stretches Si–O antisymmetrically"}, {"frequency_cm-1": 1013, "symmetry": "E″", "relative_intensity": null, "raman_active": true, "kinetic_energy": "O 65%, Si 35%", "motion": "stretches Si–O antisymmetrically"}, {"frequency_cm-1": 1022, "symmetry": "E′ (⊥ c)", "relative_intensity": 7, "raman_active": true, "kinetic_energy": "O 85%", "motion": "stretches Si–O"}, {"frequency_cm-1": 1026, "symmetry": "E′ (⊥ c)", "relative_intensity": 39, "raman_active": true, "kinetic_energy": "O 86%", "motion": "stretches Si–O"}, {"frequency_cm-1": 1028, "symmetry": "A2′", "relative_intensity": null, "raman_active": false, "kinetic_energy": "O 72%, Si 27%", "motion": "stretches Si–O"}, {"frequency_cm-1": 1069, "symmetry": "A1′", "relative_intensity": null, "raman_active": true, "kinetic_energy": "O 76%, Si 24%", "motion": "stretches Si–O"}, {"frequency_cm-1": 1149, "symmetry": "A1″", "relative_intensity": null, "raman_active": false, "kinetic_energy": "O 64%, Si 36%", "motion": "stretches Si–O antisymmetrically"}]}, "ground_state": {"method": "r²SCAN", "program": "dft", "energy_above_hull_meV_per_atom": 0, "magnetic_order": "none"}, "notes_on_the_results": {"notes": ["The Born charges, as means over directions and each element's atoms, are 2.73 for Ba, 4.12 for Ge, 3.28 for Si and −1.85 for O. A line's dipole needn't follow from the mean Born charges, since their principal values run from −2.86 to −1.14 for O."]}, "run_times": {"this_property": ["r²SCAN DFPT Γ-point phonons, permittivity and Born charges with their ground state (28 atoms, 48 k-points, further k-points of its own for the field's response): 85 s on 16 vCPUs (AMD EPYC)."]}}